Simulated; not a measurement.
{"material": "amorphous La₀.₈Nb₀.₂O₁.₇ on monolayer WS₂", "family": "amorphous insulators on monolayer channels", "design": {"channel": "WS2", "host": "La", "guest": "Nb", "share": 0.2, "nitrogen": 0}, "what": "one periodic stack of amorphous La₀.₈Nb₀.₂O₁.₇ and monolayer WS₂, with two interfaces", "formula": "La32Nb8W12H8O72S24", "method": "A stack is periodic, with one perfect trigonal prismatic sheet of 12 formula units between the two faces of a film of the insulator. The film was melted and quenched alone by the learned potential PET-MAD, with every mass set to 25 u, and four hydrogens on each face, which extra anions balance (two H₂O in an oxide). Restraints kept it within 21 Å, the anions apart, and each hydrogen on an anion near its face. That potential, with D3's dispersion, laid the sheet on the film and set the stack's height. Then r²SCAN+rVV10 relaxed its atoms for up to about eight steps at Γ, and r²SCAN at one other k-point lined up the sheet and the film's middle by the potentials at their atoms. The insulator's edges are medians over 6 cells of the glass alone, which PET-MAD quenched and r²SCAN relaxed. They are from PBE0 with 1/ε∞ of exact exchange, in one snapshot of PET-MAD's zero-point and 300 K vibrations. The sheet is cut from the 2H crystal, as r²SCAN+rVV10 relaxes that. Its edges are the free sheet's in HSE06, each moved as spin–orbit coupling moves r²SCAN's. The code is our DFT code, but for the crystal, the spin–orbit shifts and the glass's ε∞, which are VASP's.", "check_against_measurements": {"summary": "This method failed its check, against 20 barriers for holes by photoemission on MoS₂ and WS₂ of one or more layers. A change of insulator was 1.31 eV off (root mean square), where 0.5 was allowed and predicting no change gives 1.28. The values were 1.0 eV off, and the worst, one each of TiO₂ and ZnO, 2.5 eV. Three changes of channel on silica were 0.95 eV off, against 0.57. Six conduction edges by internal photoemission were from 0.4 eV too low to 1.4 eV too high. These figures are from before hydrogen was tethered to the anions in the melt. The channel's gap, which the barrier for electrons subtracts, is unchecked, as are the density, the permittivity and the bonds.", "properties": {}}, "caveats": ["The barriers rest on the dipoles of the film's faces, which the potential and the assumed amount of hydrogen set, and the standard errors leave that out. The potential feels no long-range field, and nothing keeps a film unpolarised. So a stack's barriers are for the film's middle, between faces whose own can differ by 2 eV. An insulator that is grown on a sheet may meet it quite differently, and its screening of the sheet's gap isn't included.", "A stack has a gap if r²SCAN gives it over 0.3 eV at its one k-point. The others are averaged in, and the mean is unsound if they are the majority.", "By our own rule, a cell is partly crystallised if its cations' strongest Bragg peak is over half a perfect crystal's. Glassy ones have 0.15 to 0.4 of it, and some lie between.", "The hybrid's gaps of these glasses can miss those of real films by about 2 eV either way. Silica's is 9.9 eV against a measured 8.9 (Afanas'ev and Stesmans, 2000).", "The quick quench leaves defects in some films, such as molecules of water, or silicon with under four anions."], "this_stack": {"electron_barrier_ev": 2.76, "hole_barrier_ev": 0.58, "r2scan_gap_at_one_k_point_ev": 1.852}, "mean_of_all_stacks": {"electron_barrier_ev": 3.035, "hole_barrier_ev": 0.305, "percent_with_a_gap": 100.0}, "partly_crystallised": false, "strongest_bragg_peak_of_the_cations": 0.325, "closest_pair_across_without_hydrogen": {"atoms": "S–O", "angstrom": 2.7}, "hydrogens_on_no_anion": 0, "oxygens_with_two_or_more_hydrogens": 0, "quench_ps": 13.8, "structure_from_learned_potential": {"lattice_angstrom": [[10.97, 0.0, 0.0], [-5.485, 9.5, 0.0], [0.0, 0.0, 25.491]], "sites_fractional": [["W", 0.1824, 0.6823, 0.0763], ["S", 0.8517, 0.3518, 0.0147], ["S", 0.8522, 0.352, 0.1377], ["W", 0.3506, 0.0199, 0.0773], ["S", 0.0178, 0.6839, 0.0156], ["S", 0.0168, 0.6847, 0.138], ["W", 0.1843, 0.1843, 0.0762], ["S", 0.8513, 0.8503, 0.0146], ["S", 0.8503, 0.8512, 0.1374], ["W", 0.351, 0.5192, 0.0762], ["S", 0.0191, 0.1853, 0.0143], ["S", 0.0179, 0.1847, 0.1372], ["W", 0.5183, 0.851, 0.0769], ["S", 0.1846, 0.5185, 0.0146], ["S", 0.1846, 0.5182, 0.138], ["W", 0.5184, 0.3517, 0.0766], ["S", 0.185, 0.0177, 0.0152], ["S", 0.1834, 0.0188, 0.1382], ["W", 0.6839, 0.6843, 0.0761], ["S", 0.3518, 0.3514, 0.0151], ["S", 0.3509, 0.3526, 0.137], ["W", 0.8529, 0.0182, 0.0755], ["S", 0.5173, 0.686, 0.0148], ["S", 0.5186, 0.6851, 0.138], ["W", 0.6866, 0.1863, 0.0762], ["S", 0.3518, 0.8538, 0.0173], ["S", 0.3465, 0.8495, 0.1366], ["W", 0.8505, 0.5172, 0.0766], ["S", 0.5181, 0.1843, 0.0157], ["S", 0.5204, 0.1851, 0.1378], ["W", 0.0181, 0.8516, 0.0766], ["S", 0.684, 0.5174, 0.015], ["S", 0.6839, 0.5179, 0.1377], ["W", 0.0181, 0.3517, 0.0762], ["S", 0.6839, 0.0179, 0.0151], ["S", 0.6884, 0.0198, 0.1363], ["O", 0.3964, 0.234, 0.2438], ["O", 0.9135, 0.1737, 0.8255], ["O", 0.249, 0.4223, 0.4741], ["Nb", 0.0547, 0.5245, 0.7232], ["O", 0.1223, 0.8453, 0.4652], ["O", 0.3833, 0.0923, 0.8985], ["La", 0.5935, 0.6332, 0.5304], ["O", 0.5979, 0.6205, 0.6237], ["O", 0.4236, 0.3436, 0.5098], ["O", 0.8924, 0.3178, 0.7393], ["O", 0.1638, 0.1542, 0.859], ["O", 0.0321, 0.4272, 0.4031], ["O", 0.4974, 0.2786, 0.3371], ["La", 0.9644, 0.2463, 0.4596], ["Nb", 0.7089, 0.5253, 0.6383], ["O", 0.0793, 0.2204, 0.7385], ["O", 0.0632, 0.5609, 0.5036], ["O", 0.8755, 0.517, 0.6596], ["La", 0.6531, 0.9933, 0.5673], ["O", 0.1624, 0.7279, 0.7063], ["Nb", 0.6517, 0.3301, 0.3859], ["O", 0.8676, 0.9356, 0.7646], ["La", 0.6166, 0.968, 0.4061], ["O", 0.4518, 0.9482, 0.3324], ["La", 0.0903, 0.1946, 0.6487], ["O", 0.6647, 0.873, 0.8696], ["O", 0.3618, 0.3227, 0.78], ["La", 0.5356, 0.1288, 0.2742], ["La", 0.4142, 0.845, 0.7432], ["O", 0.1803, 0.8866, 0.2813], ["La", 0.4934, 0.9424, 0.9039], ["O", 0.5203, 0.8545, 0.6552], ["La", 0.2643, 0.9267, 0.3824], ["La", 0.9205, 0.6851, 0.2855], ["O", 0.9789, 0.781, 0.9022], ["La", 0.9629, 0.6034, 0.4314], ["La", 0.2874, 0.5858, 0.4084], ["La", 0.9798, 0.9285, 0.5047], ["La", 0.711, 0.8353, 0.6793], ["O", 0.7309, 0.5044, 0.5662], ["O", 0.7, 0.2015, 0.3588], ["O", 0.376, 0.9063, 0.8219], ["La", 0.956, 0.9621, 0.8602], ["O", 0.9232, 0.9324, 0.2869], ["La", 0.47, 0.4589, 0.2901], ["O", 0.6949, 0.6346, 0.2629], ["La", 0.5813, 0.2489, 0.5201], ["O", 0.0954, 0.453, 0.6586], ["O", 0.7299, 0.2353, 0.5951], ["O", 0.3064, 0.423, 0.3572], ["O", 0.4879, 0.1874, 0.4314], ["O", 0.0774, 0.9655, 0.669], ["O", 0.2891, 0.7567, 0.9161], ["La", 0.34, 0.6322, 0.6262], ["O", 0.7904, 0.6881, 0.4697], ["La", 0.6655, 0.2023, 0.6904], ["O", 0.2969, 0.408, 0.5966], ["O", 0.5042, 0.916, 0.2337], ["O", 0.2017, 0.5476, 0.7641], ["O", 0.6768, 0.039, 0.7486], ["Nb", 0.9518, 0.9892, 0.3575], ["O", 0.9526, 0.5686, 0.7772], ["O", 0.4541, 0.7376, 0.5492], ["O", 0.4353, 0.0206, 0.5593], ["O", 0.4413, 0.6569, 0.2824], ["O", 0.7751, 0.1927, 0.2538], ["O", 0.5736, 0.3618, 0.6687], ["O", 0.612, 0.519, 0.3855], ["O", 0.7111, 0.6425, 0.8259], ["O", 0.4194, 0.5718, 0.8531], ["Nb", 0.5881, 0.7099, 0.8293], ["O", 0.5614, 0.7134, 0.4405], ["La", 0.946, 0.3591, 0.3171], ["O", 0.1038, 0.9021, 0.8094], ["O", 0.6168, 0.2845, 0.7784], ["O", 0.1999, 0.7271, 0.5999], ["Nb", 0.8823, 0.1158, 0.7543], ["O", 0.391, 0.8398, 0.4349], ["La", 0.5817, 0.4614, 0.7589], ["O", 0.8608, 0.9467, 0.4309], ["La", 0.2775, 0.7266, 0.2726], ["O", 0.9373, 0.1513, 0.361], ["O", 0.8209, 0.4763, 0.3467], ["O", 0.9049, 0.7704, 0.3711], ["La", 0.1965, 0.3583, 0.8217], ["O", 0.1706, 0.6945, 0.3617], ["O", 0.7738, 0.8681, 0.5587], ["La", 0.2675, 0.9589, 0.6331], ["O", 0.0375, 0.2731, 0.5521], ["O", 0.1236, 0.1561, 0.4729], ["La", 0.6735, 0.8313, 0.2606], ["O", 0.0472, 0.4638, 0.8734], ["La", 0.3216, 0.2749, 0.4147], ["O", 0.7034, 0.8409, 0.3518], ["O", 0.4134, 0.0382, 0.7046], ["O", 0.7585, 0.6535, 0.7012], ["O", 0.1444, 0.0626, 0.3692], ["O", 0.8552, 0.0839, 0.6704], ["La", 0.8158, 0.3343, 0.8282], ["O", 0.1844, 0.1215, 0.5717], ["La", 0.1373, 0.7211, 0.858], ["O", 0.7468, 0.3925, 0.4521], ["Nb", 0.7122, 0.7092, 0.4056], ["O", 0.7122, 0.1032, 0.4847], ["La", 0.2781, 0.797, 0.5156], ["O", 0.5501, 0.7215, 0.7568], ["La", 0.9886, 0.794, 0.7348], ["La", 0.3314, 0.1078, 0.8098], ["Nb", 0.2364, 0.2973, 0.5354], ["O", 0.0387, 0.5582, 0.2642], ["La", 0.9618, 0.4517, 0.5824], ["O", 0.6705, 0.2023, 0.897], ["H", 0.5117, 0.9212, 0.196], ["H", 0.1788, 0.9695, 0.2691], ["H", 0.3572, 0.2213, 0.2092], ["H", 0.8039, 0.2102, 0.2175], ["H", 0.6004, 0.2253, 0.9087], ["H", 0.0591, 0.4535, 0.9104], ["H", 0.9341, 0.7375, 0.9348], ["H", 0.3245, 0.1099, 0.9216]]}, "structure_after_r2scan": {"lattice_angstrom": [[10.97, 0.0, 0.0], [-5.485, 9.5, 0.0], [0.0, 0.0, 25.491]], "sites_fractional": [["W", 0.2098, 0.7509, 0.073], ["S", 0.8788, 0.4193, 0.0099], ["S", 0.8771, 0.4191, 0.1331], ["W", 0.3786, 0.0892, 0.0725], ["S", 0.0472, 0.7516, 0.0106], ["S", 0.0424, 0.7513, 0.1343], ["W", 0.2106, 0.2529, 0.0717], ["S", 0.8796, 0.9196, 0.009], ["S", 0.8763, 0.9175, 0.1326], ["W", 0.3763, 0.5846, 0.0714], ["S", 0.0447, 0.2536, 0.0099], ["S", 0.0435, 0.2514, 0.1335], ["W", 0.5447, 0.9197, 0.0721], ["S", 0.2099, 0.5861, 0.0105], ["S", 0.212, 0.585, 0.1345], ["W", 0.5445, 0.4193, 0.0712], ["S", 0.2111, 0.086, 0.0102], ["S", 0.2086, 0.0853, 0.133], ["W", 0.7115, 0.7522, 0.0701], ["S", 0.3769, 0.4186, 0.0096], ["S", 0.3781, 0.4191, 0.1333], ["W", 0.878, 0.0852, 0.0712], ["S", 0.5421, 0.7522, 0.0095], ["S", 0.5455, 0.7505, 0.1319], ["W", 0.711, 0.2524, 0.071], ["S", 0.3757, 0.9209, 0.0129], ["S", 0.3762, 0.9213, 0.1334], ["W", 0.8782, 0.5861, 0.0715], ["S", 0.5442, 0.2527, 0.0098], ["S", 0.5477, 0.255, 0.1333], ["W", 0.0441, 0.9175, 0.0715], ["S", 0.7115, 0.5849, 0.009], ["S", 0.7111, 0.5864, 0.1322], ["W", 0.0449, 0.4193, 0.0724], ["S", 0.7111, 0.0851, 0.0099], ["S", 0.7129, 0.0866, 0.1327], ["O", 0.3984, 0.2226, 0.2386], ["O", 0.9085, 0.1575, 0.8263], ["O", 0.2532, 0.4103, 0.4792], ["Nb", 0.0356, 0.5067, 0.7236], ["O", 0.1191, 0.8213, 0.466], ["O", 0.3909, 0.1048, 0.8945], ["La", 0.5932, 0.6137, 0.5316], ["O", 0.5917, 0.6053, 0.627], ["O", 0.4156, 0.3138, 0.5121], ["O", 0.8779, 0.2948, 0.7403], ["O", 0.1584, 0.1416, 0.8589], ["O", 0.0307, 0.3981, 0.401], ["O", 0.4821, 0.2425, 0.3392], ["La", 0.9592, 0.2529, 0.4708], ["Nb", 0.6983, 0.5098, 0.6433], ["O", 0.0736, 0.2023, 0.7385], ["O", 0.0475, 0.5181, 0.503], ["O", 0.8731, 0.5103, 0.6656], ["La", 0.6497, 0.9689, 0.5701], ["O", 0.1489, 0.711, 0.707], ["Nb", 0.6431, 0.302, 0.3879], ["O", 0.8615, 0.9194, 0.767], ["La", 0.6211, 0.9424, 0.4068], ["O", 0.4518, 0.9051, 0.3341], ["La", 0.0782, 0.1659, 0.647], ["O", 0.6478, 0.8589, 0.8744], ["O", 0.3702, 0.3251, 0.7844], ["La", 0.5116, 0.0939, 0.2774], ["La", 0.39, 0.8108, 0.7468], ["O", 0.2188, 0.8901, 0.28], ["La", 0.4848, 0.9416, 0.9014], ["O", 0.4918, 0.8227, 0.661], ["La", 0.2674, 0.9079, 0.386], ["La", 0.9226, 0.6556, 0.2885], ["O", 0.9543, 0.7628, 0.9052], ["La", 0.9567, 0.5798, 0.4308], ["La", 0.2833, 0.5656, 0.4125], ["La", 0.9754, 0.9107, 0.502], ["La", 0.6871, 0.8135, 0.6896], ["O", 0.7223, 0.4814, 0.5718], ["O", 0.688, 0.1716, 0.3594], ["O", 0.3587, 0.8842, 0.8249], ["La", 0.9481, 0.9519, 0.8585], ["O", 0.9281, 0.8897, 0.2845], ["La", 0.4731, 0.4339, 0.2915], ["O", 0.6991, 0.6018, 0.2611], ["La", 0.5744, 0.2214, 0.5226], ["O", 0.083, 0.4328, 0.6623], ["O", 0.7184, 0.211, 0.5993], ["O", 0.3168, 0.4161, 0.3593], ["O", 0.4787, 0.1637, 0.4337], ["O", 0.0778, 0.9496, 0.6702], ["O", 0.2739, 0.7686, 0.9242], ["La", 0.329, 0.5986, 0.6266], ["O", 0.7881, 0.6628, 0.4702], ["La", 0.6458, 0.174, 0.6936], ["O", 0.2932, 0.3748, 0.601], ["O", 0.5165, 0.8979, 0.2318], ["O", 0.1842, 0.5336, 0.7659], ["O", 0.6667, 0.0102, 0.7497], ["Nb", 0.9439, 0.9563, 0.3546], ["O", 0.9321, 0.5463, 0.7802], ["O", 0.45, 0.7147, 0.5519], ["O", 0.4244, 0.9925, 0.5622], ["O", 0.4429, 0.6221, 0.2677], ["O", 0.7504, 0.2274, 0.2484], ["O", 0.5684, 0.3473, 0.6752], ["O", 0.6097, 0.4856, 0.3881], ["O", 0.6814, 0.6139, 0.8426], ["O", 0.3887, 0.5619, 0.8661], ["Nb", 0.5616, 0.6856, 0.8402], ["O", 0.5571, 0.6853, 0.4407], ["La", 0.9334, 0.3278, 0.3173], ["O", 0.0944, 0.8845, 0.8107], ["O", 0.6052, 0.2559, 0.7841], ["O", 0.1827, 0.6901, 0.5995], ["Nb", 0.877, 0.1018, 0.7538], ["O", 0.3925, 0.8205, 0.4382], ["La", 0.5974, 0.4537, 0.7687], ["O", 0.8482, 0.9163, 0.4263], ["La", 0.2859, 0.7037, 0.2774], ["O", 0.9075, 0.1018, 0.3441], ["O", 0.8163, 0.4491, 0.3485], ["O", 0.9005, 0.7409, 0.3717], ["La", 0.1926, 0.348, 0.8221], ["O", 0.1619, 0.6758, 0.3649], ["O", 0.7711, 0.8469, 0.5541], ["La", 0.2583, 0.9255, 0.6356], ["O", 0.0347, 0.2601, 0.5589], ["O", 0.1089, 0.1454, 0.474], ["La", 0.6748, 0.7978, 0.2586], ["O", 0.0426, 0.4529, 0.8759], ["La", 0.3146, 0.255, 0.4163], ["O", 0.6915, 0.7981, 0.3483], ["O", 0.395, 0.0152, 0.7113], ["O", 0.7463, 0.6375, 0.7071], ["O", 0.1357, 0.0399, 0.3715], ["O", 0.8425, 0.0561, 0.6718], ["La", 0.8126, 0.3132, 0.8308], ["O", 0.1687, 0.0905, 0.5693], ["La", 0.1222, 0.7088, 0.8612], ["O", 0.7449, 0.3579, 0.4534], ["Nb", 0.707, 0.6798, 0.4061], ["O", 0.7056, 0.079, 0.4889], ["La", 0.274, 0.773, 0.5173], ["O", 0.532, 0.6926, 0.7667], ["La", 0.9811, 0.7808, 0.7348], ["La", 0.326, 0.0961, 0.8035], ["Nb", 0.2319, 0.2731, 0.537], ["O", 0.0489, 0.5385, 0.2649], ["La", 0.9511, 0.4366, 0.5871], ["O", 0.6672, 0.2003, 0.903], ["H", 0.526, 0.9156, 0.1946], ["H", 0.1801, 0.9491, 0.2698], ["H", 0.3315, 0.1899, 0.2103], ["H", 0.7867, 0.2721, 0.2151], ["H", 0.5877, 0.2166, 0.9055], ["H", 0.0652, 0.4454, 0.9119], ["H", 0.8635, 0.6879, 0.9163], ["H", 0.3194, 0.1215, 0.9091]]}, "definitions": "The barrier for holes is the channel's valence edge less the insulator's, and that for electrons is the insulator's conduction edge less the channel's. By our own rule, the glass's valence edge passes over one filled level for every 20 anions, which in oxides usually puts it 0.2 to 0.7 eV under the highest, and with nitrogen can put it further. Its conduction edge passes over up to as many empty levels that are spread over fewer than ten atoms.", "run_times": ["r²SCAN and HSE06 on the channel in our DFT code, 2 runs (3 to 12 atoms): 22 to 28 s each on 16 vCPUs (AMD EPYC, Intel Xeon).", "melt, quench and vibrations of the glass with PET-MAD, 6 runs (92 atoms): 1,123 to 1,785 s each on 4 vCPUs (AMD EPYC, Intel Xeon).", "r²SCAN relaxation of the glass in our DFT code, 6 runs (92 atoms): 192 to 1,268 s each on 16 vCPUs (AMD EPYC, Intel Xeon).", "levels of the glass in our DFT code, once with HSE06 and twice with dielectric-dependent PBE0, 6 runs (92 atoms): 231 to 415 s each on 16 vCPUs (AMD EPYC, Intel Xeon).", "melt and quench of the film with PET-MAD, 16 runs (120 atoms): 794 to 2,094 s each on 4 vCPUs (AMD EPYC, Intel Xeon).", "relaxation of the sheet on the film with PET-MAD and D3, 16 runs (156 atoms): 284 to 570 s each on 4 vCPUs (AMD EPYC, Intel Xeon).", "r²SCAN+rVV10 relaxation of the stack in our DFT code, 16 runs (156 atoms): 83 to 172 s each on 16 vCPUs (AMD EPYC, Intel Xeon)."]}